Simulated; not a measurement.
{"formula": "ReCl3", "space_group": "R-3m", "property": "Raman spectrum", "method": {"name": "harmonic modes at Γ, from force constants by displacements in r²SCAN+rVV10, and Born charges and Raman tensors by perturbation theory in r²SCAN, with Placzek's formula for a powder's areas at 532 nm and 300 K, off resonance", "program": "The DFT code, with our own scripts for the modes, their symmetries and their areas", "known_error": "In our tests on 40 insulators, half of 110 measured Raman lines were met within 1.4%, and nine in ten within 7%; the line of largest area was the one that is measured strongest in 8 of 10 crystals (whose spectra we took from memory), and no efficiency was set against a measured one."}, "notes": ["Strongest means of largest area. Widths aren't calculated, and a narrow line may stand taller.", "Only a few kinds of bond are examined in naming a mode's motion, so it may also stretch others.", "The values leave out spin–orbit coupling."], "caution": "Some of these results are doubtful; see the notes after them.", "values": {"lines_allowed_by_symmetry": 20, "strongest_line_cm-1": 278, "strongest_line_percent_of_area": 19, "strongest_line_efficiency_1e-9_per_cm_per_sr": 540, "total_efficiency_1e-9_per_cm_per_sr": 2900, "lines": [{"frequency_cm-1": 66, "symmetry": "Eg", "area_percent_of_strongest": 20, "kinetic_energy_and_motion": "Re 55%, Cl 45%"}, {"frequency_cm-1": 75, "symmetry": "Eg", "area_percent_of_strongest": 33, "kinetic_energy_and_motion": "Cl 69%, Re 31%"}, {"frequency_cm-1": 77, "symmetry": "A1g", "area_percent_of_strongest": 50, "kinetic_energy_and_motion": "Re 65%, Cl 35%"}, {"frequency_cm-1": 136, "symmetry": "Eg", "area_percent_of_strongest": 10, "kinetic_energy_and_motion": "Cl 81%, Re 19%"}, {"frequency_cm-1": 144, "symmetry": "Eg", "area_percent_of_strongest": 2, "kinetic_energy_and_motion": "Cl 95%"}, {"frequency_cm-1": 160, "symmetry": "A1g", "area_percent_of_strongest": 15, "kinetic_energy_and_motion": "Cl 98%"}, {"frequency_cm-1": 166, "symmetry": "Eg", "area_percent_of_strongest": 23, "kinetic_energy_and_motion": "Cl 51%, Re 49%"}, {"frequency_cm-1": 178, "symmetry": "A1g", "area_percent_of_strongest": 1, "kinetic_energy_and_motion": "Cl 86%"}, {"frequency_cm-1": 182, "symmetry": "Eg", "area_percent_of_strongest": 85, "kinetic_energy_and_motion": "Cl 96%"}, {"frequency_cm-1": 208, "symmetry": "Eg", "area_percent_of_strongest": 26, "kinetic_energy_and_motion": "Re 52%, Cl 48%"}, {"frequency_cm-1": 235, "symmetry": "Eg", "area_percent_of_strongest": 45, "kinetic_energy_and_motion": "Cl 69%, Re 31%"}, {"frequency_cm-1": 238, "symmetry": "Eg", "area_percent_of_strongest": 8, "kinetic_energy_and_motion": "Cl 90%; stretches Re–Cl"}, {"frequency_cm-1": 261, "symmetry": "A1g", "area_percent_of_strongest": 7, "kinetic_energy_and_motion": "Cl 100%; stretches Re–Cl"}, {"frequency_cm-1": 278, "symmetry": "A1g", "area_percent_of_strongest": 100, "kinetic_energy_and_motion": "Re 91%"}, {"frequency_cm-1": 325, "symmetry": "Eg", "area_percent_of_strongest": 37, "kinetic_energy_and_motion": "Cl 91%; stretches Re–Cl"}, {"frequency_cm-1": 326, "symmetry": "A1g", "area_percent_of_strongest": 13, "kinetic_energy_and_motion": "Cl 89%; stretches Re–Cl"}, {"frequency_cm-1": 351, "symmetry": "A1g", "area_percent_of_strongest": 6, "kinetic_energy_and_motion": "Cl 96%; stretches Re–Cl"}, {"frequency_cm-1": 356, "symmetry": "Eg", "area_percent_of_strongest": 3, "kinetic_energy_and_motion": "Cl 81%, Re 19%; stretches Re–Cl"}, {"frequency_cm-1": 375, "symmetry": "Eg", "area_percent_of_strongest": "<1", "kinetic_energy_and_motion": "Cl 84%, Re 16%; stretches Re–Cl"}, {"frequency_cm-1": 387, "symmetry": "A1g", "area_percent_of_strongest": 43, "kinetic_energy_and_motion": "Cl 86%; stretches Re–Cl"}], "optical_modes_by_where_symmetry_allows_them": {"Raman": "8A1g + 12Eg", "infrared": "7A2u + 11Eu", "neither Raman nor infrared": "4A1u + 4A2g"}, "mean_electronic_permittivity": 4.25}, "structure": {"cell": {"a": 10.215, "c": 20.3}, "sites": [["Re", "18h", 0.0787, 0.9213, 0.2742], ["Cl", "18h", 0.1059, 0.8941, 0.1657], ["Cl", "18h", 0.1059, 0.8941, 0.3887], ["Cl", "18h", 0.1569, 0.8431, 0.7235]], "relaxed_in": "r²SCAN+rVV10", "starting_structure": "a measured one from the Crystallography Open Database"}, "ground_state": {"method": "r²SCAN+rVV10", "program": "dft", "energy_above_hull_meV_per_atom": 0, "magnetic_order": "none"}, "notes_on_the_results": {"notes": ["The line at 182 cm⁻¹ is 85% as strong as the strongest, so a small error could make them change places.", "In the vibration at 278 cm⁻¹, with the largest move of an atom taken as 0.1 Å, the first-order changes of length include −0.04 to +0.08 Å for Re–Cl (2.25 to 2.63 Å long, and changing most at 2.63).", "For the three strongest lines, the sites with at least 15% of the kinetic energy are: Re (91%) in the A1g line at 278 cm⁻¹; Cl3 (54%) and Cl1 (30%) in the Eg line at 182 cm⁻¹; Re (65%) in the A1g line at 77 cm⁻¹. An element's sites are numbered in the structure's order.", "With a least direct gap of only 1.04 eV in r²SCAN+rVV10, the Raman strengths are rough, and in our test a gap of 1.2 eV gave ZnO the wrong strongest line. They grow fast as a gap narrows, so any error in the gap shows in them, and a laser of 2.33 eV that is near the real gap, or above it, gives other strengths, by resonance.", "A separate calculation of its harmonic spectrum, by frozen waves, found no imaginary mode at its own wavevectors.", "The remaining notes are on the crystal's structure and ground state.", "At its size, the gap in r²SCAN+rVV10 is typically 20 to 40% too narrow, by our tests, and can be under half the real one."]}, "run_times": {"this_property": ["r²SCAN+rVV10 finite-difference Γ-point phonons with their ground state (24 atoms, 50 k-points): 5.1 min on 16 vCPUs (Intel Xeon).", "r²SCAN DFPT permittivity and Born charges with their ground state (24 atoms, 50 k-points, further k-points of its own for the field's response): 23 s on 16 vCPUs (AMD EPYC).", "r²SCAN DFPT Raman tensors and χ⁽²⁾ with their ground state (24 atoms, 3×3×3 k-mesh, further k-points of its own for the field's response): 2.9 min on 16 vCPUs (Intel Xeon).", "Together these used 2.2 vCPU-hours."]}}